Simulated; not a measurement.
{"formula": "SnS", "space_group": "Pnma", "property": "point defect", "of": {"defect": "N on S's site"}, "method": {"name": "r²SCAN+rVV10 supercell at one k-point, searched from several starting structures in PBEsol, corrected for its size, and set against HSE06's band edges", "program": "VASP 6.6.1, with our DFT code for the band edges and the permittivity, and pydefect 0.10.1 for the correction", "known_error": "Twenty-four acceptors' levels were 0.26 eV from measured ones on average, and mostly too deep; formation energies were 0.5 eV off for Schottky and Frenkel pairs, nearly all in halides, and a like calculation of neutral oxygen vacancies was 0.8 eV off."}, "notes": ["Charges from +1 to −1 were calculated, in a supercell of 48 atoms whose images lie 9.7 Å apart. There, at one mean-value k-point, away from Γ, VASP relaxed eight defect structures with PBEsol, and then, with r²SCAN+rVV10, the best at each charge that the defect held. A relaxation stops, often at its first step in the second functional, once it is predicted to gain under 4 meV more in the first or 8 meV in the second, and that gain is counted. One that runs out of steps may have up to 50 meV left. The size correction (after Kumagai and Oba) uses a static permittivity of 23 to 33 by axis.", "N₂ is taken as no richer than at 1000 K and 1 bar, and all else is at 0 K.", "Only the nearest neighbours are listed, so longer bonds may be left out."], "caution": "Some of these results are doubtful; see the notes after them.", "structure": {"cell": {"a": 11.176, "b": 3.956, "c": 4.444}, "sites": [["Sn", "4c", 0.1186, 0.25, 0.1289], ["S", "4c", 0.3501, 0.25, 0.0154]], "relaxed_in": "r²SCAN+rVV10", "starting_structure": "a measured one from the Crystallography Open Database"}, "values": {"host_band_gap_eV": 1.18, "stable_charges": [0, -1], "transition_levels": [{"charges": "0/-1", "above_valence_band_eV": 0.01, "below_conduction_band_eV": 1.17, "kind": "shallow acceptor"}], "formation_energy_with_fermi_level_at_valence_band_top_eV": {"+1": 3.05, "0": 2.65, "-1": 2.65}, "formation_energy_with_fermi_level_in_mid_gap_eV": 2.07, "growth_for_these_energies": {"favours_the_defect": "most", "chemical_potentials_from_elements_at_0_K_eV": {"N": -1.03, "S": -1.04}, "in_equilibrium_with": ["N₂ gas at 1000 K and 1 bar", "elemental Sn"]}}, "ground_state": {"method": "r²SCAN+rVV10", "program": "our DFT code", "energy_above_hull_meV_per_atom": 0, "magnetic_order": "none"}, "notes_on_the_results": {"notes": ["Aligned by the mean electrostatic potential, HSE06's valence-band top lies 0.15 eV below r²SCAN+rVV10's, and its conduction-band bottom 0.05 eV above r²SCAN+rVV10's, whose gap is 0.98 eV with the supercell's settings. These values leave out spin–orbit coupling, which narrows the ground state's gap by 0.02 eV. Unless it is said below, a deep level stays put while those edges move, so its depth changes by that edge's shift.", "The level (0/−1) is shallow: no deeper state of its hole was found by a search that began in PBEsol, and a hydrogen-like model with a calculated band mass of 0.48 free-electron masses binds it by under 0.01 eV. No positive state was found to be stable in the gap (though the crossing (+1/−1) lies only 0.20 eV inside the valence band).", "At a charge of −1, it has 3 Sn at 2.14 Å, where S had 3 Sn at 2.64 Å, and lies 0.4 Å off the site.", "At a charge of +1 it or the atoms near it can rearrange, but the best such structure that was found misses being stable by 0.40 eV where it comes nearest: it has 3 Sn at 2.09 to 2.25 Å, where S had 3 Sn at 2.64 Å, and lies 1.3 Å off the site, and one Sn atom has moved 1.0 Å towards the defect's site.", "At a charge of +1 at least one starting structure didn't settle, or rearranged the whole cell, and is left out.", "The remaining notes are on the crystal's structure and ground state.", "At its size, the gap in r²SCAN+rVV10 is typically 20 to 40% too narrow, by our tests, and can be under half the real one."]}, "run_times": {"this_property": ["Our DFT code, r²SCAN single point, 2 runs (8 atoms): 4 s (50 k-points) and 9 s (210 k-points) on 4 vCPUs (Intel Xeon 6975P-C).", "Our DFT code, r²SCAN single point with band energies, 5 runs (8 atoms): from 5 s (50 k-points, bands at 6 k-points) to 11 s (50 k-points, bands at 35 k-points) on 4 vCPUs, summing to 38 s.", "Our DFT code, HSE06 single point with band energies (8 atoms, 72 k-points, bands at 8 k-points): 2.0 min on 16 vCPUs (AMD EPYC).", "Our DFT code, r²SCAN DFPT Γ-point phonons, permittivity and Born charges with their ground state (8 atoms, 120 k-points, 360-point k-mesh for the density and further k-points of its own for the field's response): 6.5 min on 4 vCPUs (Intel Xeon Platinum 8488C).", "pydefect, finite-size charge corrections, 7 runs: 2 to 3 s each on 4 vCPUs (AMD EPYC), summing to 15 s.", "Its runs, timed or not, include those on the perfect crystal, and any on an element, but not those behind its hull of competing phases."]}}